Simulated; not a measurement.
{"formula": "Zr2Cu2Si2AsP", "space_group": "P4mm", "property": "surface energy and work function", "of": {"face": "(1 0 1)", "terminations": ["half a plane of As, with CuSi at 0.60 Å beneath it as cut", "half a plane of As, with P at 0.53 Å beneath it as cut"]}, "method": {"name": "r²SCAN on a slab", "program": "dft", "known_error": "In our r²SCAN tests, work functions were 0.2 eV too low on average and up to 0.7 (37 faces of 16 crystals), and five elements' mean surface energies within 21% of measurement; compounds' are untested."}, "notes": ["The surface stress is rough: in our test on one face of a metal, it went from 0.8 to 1.9 N/m with the mesh and the thickness.", "The cut leaves half of one plane on each side, and a face that ends in a whole plane can have very different values.", "The slab's two sides differ, so its energy and stress are their means, and any pair of numbers is in the order of the terminations.", "The slab is bare and stoichiometric. A learned potential (PET-OMat) chose its cut and starting positions, from which r²SCAN relaxed it, with its middle held. A reconstruction may have been missed, and no other thickness was tried."], "structure": {"cell": {"a": 3.614, "c": 9.618}, "sites": [["Zr", "1a", 0, 0, 0], ["Zr", "1b", 0.5, 0.5, 0.4495], ["Cu", "2c", 0.5, 0, 0.7365], ["Si", "2c", 0.5, 0, 0.2252], ["As", "1a", 0, 0, 0.555], ["P", "1b", 0.5, 0.5, 0.8995]], "relaxed_in": "r²SCAN", "starting_structure": "a calculated one from the Open Quantum Materials Database", "slab": {"atoms": 64, "thickness_A": 13.5, "surface_cell": {"a": 7.23, "b": 10.27, "gamma": 90.0}}}, "values": {"mean_surface_energy_J_per_m2": 1.77, "work_function_eV": [4.7, 5.36], "mean_tensile_surface_stress_averaged_over_directions_N_per_m": 1.9, "outer_atoms_move_out_from_slab_middle_A": [{"As": 0.1}, {"As": 0.01}]}, "ground_state": {"method": "r²SCAN", "program": "dft", "energy_above_hull_meV_per_atom": 45, "magnetic_order": "none"}, "notes_on_the_results": {"notes": ["The cut breaks 5.4 Cu–As (2.51 Å), 5.4 Cu–Cu (2.56 Å), 5.4 Si–Si (2.56 Å), 5.4 Zr–As (2.75 Å), 5.4 Zr–Cu (3.11 to 3.30 Å), 5.4 Zr–P (2.73 Å), 5.4 Zr–Si (2.81 to 2.82 Å), 5.4 Zr–Zr (3.61 Å) and 2.7 Cu–P (2.39 Å) bonds per nm², for the two new faces together.", "Another cut of this face gives 1.7 J/m², as the mean of its two sides."]}, "run_times": {"this_property": ["The learned potential PET-OMat, first guess at the structure, which DFT may not use (8 atoms): 9 s on 4 vCPUs (AMD EPYC).", "The learned potential PET-OMat, screening and relaxations of candidate slabs, 3 runs (at most 112 atoms): from 24 s (1 face) to 2.8 min (12 faces) on 16 vCPUs (AMD EPYC), summing to 4.2 min.", "r²SCAN relaxation in a fixed cell, 4 runs (cell with vacuum): from 19 s (16 atoms, 100 k-points, 5 steps) to 4.8 min (64 atoms, 20 k-points, 7 steps) on 16 vCPUs, summing to 6.8 min.", "r²SCAN single point, 4 runs: from 29 s (8 atoms, 1,575 k-points) to 2.0 min (8 atoms, 1,800 k-points) on 4 vCPUs (Intel Xeon), summing to 4.6 min.", "r²SCAN single point, 4 runs: from 39 s (24 atoms, 90 k-points, cell with vacuum) to 2.2 min (64 atoms, 48 k-points, cell with vacuum) on 16 vCPUs, summing to 4.7 min.", "Together these used 4.5 vCPU-hours.", "These runs were for 4 cuts of its faces together."]}}